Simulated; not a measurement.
{"material": "amorphous SiO₂/largely crystalline HfO₂ with an oxide layer of 50% Nb and 50% Zr, at 10.9×10¹⁴ cations/cm²", "family": "thinner and thicker dipole layers between amorphous silica and largely crystalline hafnia", "design": {"dopant": "Zr", "codopant": "Nb", "share": 50, "cations": 12}, "added_cations_1e14_per_cm2": {"Nb": 5.44, "Zr": 5.44}, "method": "Learned potentials made this structure. NEP89 quenched the two films, and PET-MAD relaxed them, and then, with every mass set to 25 u, melted the middle of the stack at 5000 K, held it at 3200 K for 4.5 ps, cooled it to 1400 K in 9 ps and then to 100 K, and relaxed it. r²SCAN at 500 eV (PAW, Γ point, dipole correction) then relaxed it for up to 12 steps, towards 0.12 eV/Å. Atoms tagged 0 stayed where the potentials put them, and those tagged 2 moved as one body. The undoped stacks' and crystalline oxides' values were calculated beforehand in the DFT code, with the same PAW files. A threshold shift is the vacuum step of a blank, which is the same stack with a layer of HfO₂, less this stack's. The blank's layer has as many cations as this one. What HSE06 adds to the blank is taken from a blank with eight. No cell was tested for whether bonds still join the silica to the hafnia.", "check_against_measurements": "At this dose the method failed its check. With La, Al and Y, mean shifts from the blank were 0.37 V off, where predicting no shift gives 0.29, though the three came out in the measured order. From the stack with no layer, which wasn't the check's zero, they were 0.20 V off. The measured values were interpolated or scaled from other doses, and the other elements and quantities are unchecked at this one. No measured shift was compared for Nb. No measured shift was compared for Zr.", "limits": "There is no silicon channel, gate metal or fixed charge, and the layer was put at the interface by hand. The potentials have no explicit long-range electrostatics. PET-MAD's energies favour large dipoles more than r²SCAN's do, so it probably exaggerates differences between layers. The slab's free faces can set its gap. The melt's height is fixed by an assumed volume for each oxide, which the added thickness mostly repeats.", "note": "This is one small glass. Its step scatters from glass to glass by 0.6 to 1.2 V, depending on the layer, so only the mean of many is a prediction. A state's shares are as the DFT code divides it among the atoms, and another division would give other shares.", "zero_of_the_shifts": "The blank only adds HfO₂ to HfO₂, which should shift nothing, yet its vacuum step lies 0.41 ± 0.05 V from that of the stack with no layer, for an unknown cause. So the zero of these shifts is unsure by about that much, and those from the blank were mostly more negative than the measured ones. This layer's mean shift is negative from the blank and positive from the stack with no layer, so the calculation doesn't show which way it moves a threshold.", "threshold_shift_of_all_cells_V": {"mean": -0.252, "standard_error": 0.07, "cells": 127, "mean_from_the_stack_with_no_layer": 0.148}, "r2SCAN": {"vacuum_step_hafnia_less_silica_eV": -1.173, "slab_gap_eV": 3.401, "highest_filled_state_shares": {"Si": 0.01, "O": 0.95, "Hf": 0.01, "Zr": 0.03, "Nb": 0.0}, "lowest_empty_state_shares": {"Si": 0.0, "O": 0.3, "Hf": 0.04, "Zr": 0.03, "Nb": 0.63}, "threshold_shift_V": -0.09, "largest_force_left_eV_per_angstrom": 0.102, "dopants": {"Nb": {"effective_coordination_number": 4.76, "oxygen_bond_angstrom": 1.923, "share_of_its_oxygens_on_Si": 0.07, "share_of_its_oxygens_on_Hf": 0.67}, "Zr": {"effective_coordination_number": 5.21, "oxygen_bond_angstrom": 2.07, "share_of_its_oxygens_on_Si": 0.29, "share_of_its_oxygens_on_Hf": 0.54}}, "Si_O_Si_bridges": 43, "oxygens_on_one_Si": 10, "O_O_bonds": 0}, "structure_from_the_learned_potentials": {"cell_angstrom": [10.5, 10.5, 31.0], "elements": "Si Si O O Si O Si O Si Si O O O O O O Si O O Si O O Si O O O O O Si O O O O Si O O Si Si O O Si O Si Si O O Si Si O O O O O O Si O O O O O O O Si O O Si O Si Si O O Si O O O Hf Hf O Hf Hf O Hf Hf O O O O O O Hf O O O O O O O O O Hf Hf O O O Hf Hf O O O Hf O O O O Hf O Hf O O Hf Hf O Hf Hf Hf Hf O O O O O Hf O Hf O O O O O Hf O O O Hf O Zr O O Nb O Zr O O O O Nb O O O Nb Zr O O O Zr O Nb O O O O O O O O Zr O Zr O O Nb Nb O", "tags": "101011110001111000100001101100000001100111100011101010011100011000010001112212221112122122111221222121121112122221211122121121211122221121211122111111111111111111111111111111111111111", "positions_angstrom": [[0.507, 3.329, 11.622], [3.743, 7.962, 6.177], [0.044, 6.858, 12.425], [6.683, 7.696, 8.072], [9.661, 5.89, 11.486], [5.017, 0.881, 17.066], [3.467, 0.086, 11.97], [2.674, 5.572, 9.134], [7.82, 4.75, 7.23], [2.595, 2.684, 7.506], [5.491, 1.182, 6.343], [8.803, 0.068, 17.484], [7.448, 2.992, 13.529], [2.404, 0.933, 12.874], [4.138, 1.017, 10.758], [7.615, 5.301, 8.748], [2.109, 6.927, 8.486], [10.08, 1.79, 8.342], [6.255, 7.035, 10.442], [6.416, 6.373, 8.956], [4.412, 10.348, 8.305], [3.906, 3.559, 7.825], [4.159, 0.345, 6.769], [5.673, 9.695, 10.461], [3.03, 6.064, 12.189], [9.396, 4.462, 7.066], [6.32, 4.111, 15.579], [7.112, 2.257, 18.51], [6.806, 7.455, 6.46], [1.114, 6.364, 7.354], [6.284, 1.548, 8.84], [2.072, 2.208, 8.942], [2.573, 7.153, 5.325], [4.028, 4.717, 8.946], [5.128, 5.672, 8.293], [0.351, 1.928, 10.826], [9.314, 8.31, 9.705], [6.64, 1.864, 7.274], [7.368, 5.939, 6.204], [2.054, 3.585, 12.081], [1.328, 9.226, 10.295], [0.018, 4.66, 10.827], [8.741, 3.969, 13.469], [9.496, 8.738, 6.532], [3.752, 9.564, 5.877], [1.523, 3.654, 6.833], [6.535, 2.682, 14.844], [0.764, 1.427, 9.36], [4.263, 4.25, 10.491], [0.493, 5.216, 5.137], [8.494, 5.225, 12.431], [6.892, 3.44, 6.997], [2.384, 0.544, 20.737], [9.544, 8.254, 8.093], [1.056, 6.641, 5.762], [9.138, 6.805, 10.269], [7.95, 9.102, 9.92], [1.276, 10.405, 9.211], [3.296, 7.754, 7.741], [2.926, 1.389, 6.616], [8.011, 1.134, 6.877], [7.266, 8.535, 12.38], [3.458, 4.533, 11.904], [10.473, 7.84, 5.58], [5.292, 7.533, 5.844], [9.605, 1.288, 6.848], [10.063, 10.273, 6.467], [5.189, 0.48, 9.587], [0.107, 3.94, 6.129], [7.954, 8.522, 5.99], [10.096, 2.412, 5.74], [6.744, 8.56, 10.828], [5.818, 4.092, 20.281], [5.534, 0.667, 20.341], [1.955, 4.052, 24.046], [8.675, 0.551, 25.428], [3.061, 0.346, 17.416], [4.673, 7.557, 23.853], [3.428, 0.554, 25.438], [6.089, 2.303, 24.327], [8.095, 0.518, 20.221], [4.458, 7.522, 21.735], [1.798, 2.473, 20.353], [9.926, 4.056, 23.842], [2.026, 1.715, 18.42], [9.924, 0.554, 23.846], [4.724, 2.307, 25.804], [8.506, 2.267, 21.994], [4.674, 0.557, 23.85], [0.842, 5.804, 24.328], [3.313, 5.794, 22.08], [0.988, 2.137, 14.682], [7.273, 1.594, 15.812], [9.923, 7.555, 23.843], [1.954, 7.556, 24.048], [0.393, 4.34, 20.139], [9.972, 2.306, 25.802], [7.532, 9.304, 25.852], [7.531, 5.799, 25.857], [7.09, 5.775, 20.522], [6.089, 9.304, 24.33], [2.901, 9.414, 18.777], [8.112, 7.552, 20.195], [2.281, 2.304, 25.863], [9.645, 3.995, 21.793], [9.684, 0.54, 21.564], [0.515, 4.807, 17.613], [2.282, 9.304, 25.862], [3.288, 9.217, 21.936], [3.426, 7.554, 25.44], [7.204, 0.553, 24.036], [4.674, 4.061, 23.852], [1.954, 0.554, 24.05], [5.877, 5.898, 22.151], [0.841, 2.303, 24.331], [5.822, 9.176, 22.119], [6.972, 2.271, 20.595], [8.296, 7.124, 14.929], [9.973, 9.3, 25.802], [8.678, 7.55, 25.429], [0.782, 3.902, 15.764], [7.53, 2.301, 25.851], [4.207, 0.604, 21.803], [6.985, 9.314, 20.425], [0.84, 9.303, 24.331], [1.842, 5.834, 20.642], [7.204, 4.054, 24.037], [0.563, 2.332, 22.089], [8.332, 4.048, 20.151], [1.214, 5.522, 14.712], [7.2, 7.552, 24.044], [3.426, 4.053, 25.439], [9.973, 5.801, 25.799], [8.677, 4.051, 25.427], [10.008, 2.531, 17.149], [0.558, 7.521, 20.259], [4.724, 5.804, 25.814], [0.199, 10.136, 19.668], [2.281, 5.804, 25.859], [4.411, 4.075, 21.725], [4.273, 8.994, 16.447], [0.592, 9.361, 22.122], [4.726, 9.306, 25.808], [6.087, 5.801, 24.335], [2.968, 7.477, 20.318], [9.614, 7.607, 21.698], [2.536, 9.391, 11.326], [1.835, 8.749, 14.166], [4.901, 7.787, 17.878], [9.66, 9.792, 14.183], [3.138, 2.574, 14.194], [6.265, 6.843, 17.016], [8.543, 5.772, 21.954], [0.591, 5.748, 22.227], [3.052, 0.61, 15.342], [8.142, 8.73, 14.075], [4.516, 9.934, 13.03], [10.004, 3.166, 12.867], [6.468, 9.54, 18.402], [9.715, 3.868, 18.507], [7.541, 5.562, 16.116], [8.342, 5.014, 17.822], [4.254, 3.891, 13.13], [10.203, 2.073, 19.606], [1.102, 0.065, 14.539], [2.937, 4.159, 20.165], [1.896, 9.127, 20.454], [5.171, 1.846, 14.455], [5.592, 7.456, 19.954], [5.758, 2.36, 22.248], [3.664, 6.598, 17.929], [9.112, 4.43, 14.996], [1.015, 10.452, 16.711], [3.271, 2.418, 21.893], [8.559, 9.347, 21.929], [1.706, 6.895, 13.461], [1.46, 7.771, 9.638], [4.915, 10.272, 14.948], [10.282, 9.136, 10.752], [6.827, 9.53, 15.069], [10.392, 0.711, 18.084], [6.89, 0.767, 17.526], [2.734, 3.568, 15.801]]}, "structure_after_r2SCAN": {"cell_angstrom": [10.5, 10.5, 31.0], "elements": "Si Si O O Si O Si O Si Si O O O O O O Si O O Si O O Si O O O O O Si O O O O Si O O Si Si O O Si O Si Si O O Si Si O O O O O O Si O O O O O O O Si O O Si O Si Si O O Si O O O Hf Hf O Hf Hf O Hf Hf O O O O O O Hf O O O O O O O O O Hf Hf O O O Hf Hf O O O Hf O O O O Hf O Hf O O Hf Hf O Hf Hf Hf Hf O O O O O Hf O Hf O O O O O Hf O O O Hf O Zr O O Nb O Zr O O O O Nb O O O Nb Zr O O O Zr O Nb O O O O O O O O Zr O Zr O O Nb Nb O", "tags": "101011110001111000100001101100000001100111100011101010011100011000010001112212221112122122111221222121121112122221211122121121211122221121211122111111111111111111111111111111111111111", "positions_angstrom": [[0.63, 3.353, 11.587], [3.743, 7.962, 6.177], [0.209, 6.889, 12.349], [6.683, 7.696, 8.072], [9.797, 5.911, 11.446], [5.241, 0.957, 16.977], [3.521, 0.079, 11.948], [2.677, 5.571, 9.142], [7.82, 4.75, 7.23], [2.595, 2.684, 7.506], [5.491, 1.182, 6.343], [9.058, 0.192, 17.447], [7.619, 3.022, 13.46], [2.487, 0.944, 12.858], [4.171, 1.021, 10.742], [7.615, 5.301, 8.748], [2.109, 6.927, 8.486], [10.08, 1.79, 8.342], [6.277, 7.031, 10.447], [6.416, 6.373, 8.956], [4.412, 10.348, 8.305], [3.906, 3.559, 7.825], [4.159, 0.345, 6.769], [5.69, 9.677, 10.439], [3.183, 6.089, 12.134], [9.396, 4.462, 7.066], [6.492, 4.151, 15.516], [7.338, 2.345, 18.44], [6.806, 7.455, 6.46], [1.114, 6.364, 7.354], [6.284, 1.548, 8.84], [2.072, 2.208, 8.942], [2.573, 7.153, 5.325], [4.028, 4.717, 8.946], [5.128, 5.672, 8.293], [0.394, 1.938, 10.828], [9.336, 8.318, 9.702], [6.64, 1.864, 7.274], [7.368, 5.939, 6.204], [2.182, 3.594, 12.011], [1.343, 9.236, 10.285], [0.131, 4.671, 10.775], [8.897, 4.017, 13.442], [9.496, 8.738, 6.532], [3.752, 9.564, 5.877], [1.523, 3.654, 6.833], [6.716, 2.717, 14.784], [0.768, 1.423, 9.358], [4.342, 4.242, 10.462], [0.493, 5.216, 5.137], [8.644, 5.261, 12.408], [6.892, 3.44, 6.997], [2.72, 0.678, 20.668], [9.544, 8.254, 8.093], [1.056, 6.641, 5.762], [9.201, 6.81, 10.254], [7.967, 9.098, 9.909], [1.282, 10.403, 9.187], [3.296, 7.754, 7.741], [2.926, 1.389, 6.616], [8.011, 1.134, 6.877], [7.324, 8.551, 12.368], [3.572, 4.542, 11.881], [10.473, 7.84, 5.58], [5.292, 7.533, 5.844], [9.605, 1.288, 6.848], [10.063, 10.273, 6.467], [5.21, 0.47, 9.578], [0.107, 3.94, 6.129], [7.954, 8.522, 5.99], [10.096, 2.412, 5.74], [6.77, 8.556, 10.827], [6.143, 4.222, 20.222], [5.839, 0.781, 20.277], [2.282, 4.183, 23.98], [9.001, 0.682, 25.362], [3.303, 0.43, 17.358], [5.0, 7.688, 23.787], [3.754, 0.684, 25.372], [6.415, 2.434, 24.262], [8.408, 0.641, 20.159], [4.78, 7.648, 21.687], [2.115, 2.594, 20.279], [10.252, 4.186, 23.776], [2.295, 1.82, 18.349], [10.251, 0.685, 23.78], [5.05, 2.438, 25.738], [8.822, 2.392, 21.931], [5.0, 0.688, 23.784], [1.168, 5.934, 24.262], [3.632, 5.913, 22.018], [1.164, 2.163, 14.668], [7.514, 1.671, 15.748], [10.249, 7.686, 23.777], [2.281, 7.686, 23.982], [0.694, 4.484, 20.052], [10.299, 2.437, 25.736], [7.859, 9.435, 25.786], [7.858, 5.93, 25.791], [7.414, 5.898, 20.45], [6.415, 9.434, 24.264], [3.19, 9.517, 18.735], [8.435, 7.677, 20.129], [2.608, 2.435, 25.798], [9.97, 4.116, 21.73], [9.983, 0.665, 21.516], [0.739, 4.938, 17.505], [2.609, 9.435, 25.797], [3.597, 9.349, 21.894], [3.753, 7.685, 25.374], [7.53, 0.684, 23.97], [5.0, 4.192, 23.786], [2.28, 0.685, 23.984], [6.203, 6.032, 22.08], [1.168, 2.434, 24.266], [6.141, 9.3, 22.051], [7.28, 2.389, 20.528], [8.439, 7.173, 14.88], [10.3, 9.431, 25.736], [9.004, 7.681, 25.363], [0.964, 3.948, 15.701], [7.857, 2.432, 25.785], [4.526, 0.74, 21.747], [7.3, 9.432, 20.358], [1.167, 9.434, 24.265], [2.169, 5.962, 20.576], [7.531, 4.184, 23.972], [0.887, 2.464, 22.015], [8.646, 4.145, 20.092], [1.389, 5.528, 14.58], [7.527, 7.682, 23.978], [3.753, 4.184, 25.373], [10.299, 5.932, 25.733], [9.003, 4.182, 25.361], [10.241, 2.633, 17.111], [0.88, 7.657, 20.202], [5.05, 5.935, 25.748], [0.502, 10.273, 19.638], [2.607, 5.935, 25.793], [4.726, 4.199, 21.656], [4.491, 9.053, 16.404], [0.911, 9.492, 22.065], [5.052, 9.437, 25.743], [6.413, 5.932, 24.27], [3.291, 7.608, 20.281], [9.931, 7.73, 21.632], [2.563, 9.398, 11.308], [2.022, 8.785, 14.158], [5.134, 7.866, 17.853], [9.842, 9.791, 14.106], [3.303, 2.578, 14.174], [6.47, 6.903, 16.982], [8.861, 5.889, 21.871], [0.912, 5.874, 22.155], [3.252, 0.654, 15.282], [8.302, 8.765, 14.009], [4.597, 9.935, 12.981], [10.189, 3.235, 12.88], [6.737, 9.632, 18.335], [9.986, 3.995, 18.46], [7.719, 5.595, 16.082], [8.563, 5.117, 17.792], [4.382, 3.915, 13.102], [10.503, 2.212, 19.55], [1.253, 0.084, 14.53], [3.251, 4.28, 20.095], [2.216, 9.255, 20.422], [5.367, 1.864, 14.393], [5.895, 7.576, 19.889], [6.071, 2.479, 22.178], [3.895, 6.685, 17.926], [9.264, 4.478, 14.967], [1.252, 10.51, 16.692], [3.585, 2.552, 21.829], [8.871, 9.467, 21.863], [1.872, 6.949, 13.394], [1.468, 7.78, 9.635], [5.096, 10.284, 14.88], [10.297, 9.164, 10.744], [7.027, 9.618, 15.011], [10.645, 0.827, 18.047], [7.117, 0.853, 17.456], [2.915, 3.613, 15.753]]}, "run_times": ["melt and quench of 2 cells with the learned potential PET-MAD, 64 runs (183 atoms): 2,606 to 5,944 s each on 4 vCPUs (AMD EPYC, Intel Xeon).", "r²SCAN relaxation, 127 runs (183 atoms): 111 to 763 s each on 16 vCPUs (AMD EPYC, Intel Xeon).", "HSE06 single point, 4 runs (183 atoms): 611 to 882 s each on 16 vCPUs (AMD EPYC, Intel Xeon)."]}